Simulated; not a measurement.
{"formula": "Ta4W3Pd", "space_group": "Pmmm", "property": "relaxed structure and formation energy", "method": {"name": "r²SCAN", "program": "dft", "known_error": "On alloys and other crystals with few anions or none in our tests, it missed measured formation enthalpies by 0.05 eV per atom and volumes by 1.5% on average. Its competing phases and elements may have used any of our builds. Put on one zero, their energies agreed within 0.13 meV per atom in nine of ten, but about one magnetic run in fifty ended in another state."}, "notes": ["A learned potential took the relaxation's first steps, and DFT finished it. No distortion of lower symmetry was looked for, except any that an order of spins or orbitals brings, so the crystal may be unstable against one.", "The values with spin–orbit coupling rest on a further run, with no atom moved. All the others leave it out.", "The hull is built from a list of measured and predicted phases of these elements, in the same method. Most of those were relaxed by a learned potential and then loosely by DFT, which in a few left the potential's cell as it was.", "In our tests the cohesive energies of 22 transition metals missed by 0.4 eV per atom on average, and a compound carries its elements' errors in proportion.", "The states at the Fermi level are averaged over about 0.1 eV.", "A label such as Ta1 counts that element's sites, in the structure's order.", "The formation energy is relative to bcc Ta, bcc W and fcc Pd (ferromagnetic in r²SCAN, unlike the real metal; the moments lower that metal by about 10 meV per Pd atom).", "Our list of phases has no other structure of this formula, so none was compared."], "values": {"formation_energy_eV_per_atom": -0.111, "energy_above_hull_meV_per_atom": 63, "cohesive_energy_eV_per_atom": 7.59, "band_gap_eV": 0.0, "states_at_fermi_level_per_eV_per_atom": 0.76, "unenhanced_sommerfeld_coefficient_mJ_per_K2_per_mol_of_atoms": 1.78, "density_g_per_cm3": 17.14, "volume_Å3_per_atom": 16.73, "magnetic_order": "none", "formation_energy_with_spin_orbit_eV_per_atom": -0.108, "band_gap_with_spin_orbit_eV": 0.0, "states_at_fermi_level_with_spin_orbit_per_eV_per_atom": 0.73, "dimensions_of_bonding": 3, "is_polar": false, "nearest_neighbours_Å": {"Ta–W": 2.74, "Ta–Pd": 2.8}, "neighbours": {"Ta1": "8 W (4 at 2.80 and 4 at 2.82 Å) and 6 Ta (4 at 3.19 and 2 at 3.25 Å)", "Ta2": "4 W at 2.74 Å, 4 Pd at 2.80 Å and 6 Ta (4 at 3.24 and 2 at 3.25 Å)", "Ta3": "6 W (2 at 2.75 and 4 at 2.80 Å), 2 Pd at 2.81 Å and 6 Ta (2 at 3.19, 2 at 3.24 and 2 at 3.25 Å)", "W1": "8 Ta (4 at 2.75 and 4 at 2.80 Å) and 6 W at 3.25 Å", "W2": "8 Ta (2 at 2.74, 4 at 2.80 and 2 at 2.82 Å), 2 Pd at 3.18 Å and 4 W at 3.25 Å", "Pd": "8 Ta (4 at 2.80 and 4 at 2.81 Å), 4 W at 3.18 Å and 2 Pd at 3.25 Å"}, "lowest_mixture_of_other_formulas": [{"formula": "TaW", "space_group": "Imma", "share_of_atoms": 0.75, "formation_energy_eV_per_atom": -0.107, "structure_is_from": "OQMD"}, {"formula": "TaPd", "space_group": "P4/nmm", "share_of_atoms": 0.25, "formation_energy_eV_per_atom": -0.374, "structure_is_from": "the Materials Project"}], "energy_above_that_mixture_meV_per_atom": 63}, "structure": {"cell": {"a": 3.247, "b": 4.567, "c": 9.028}, "sites": [["Ta", "1a", 0, 0, 0], ["Ta", "1c", 0, 0, 0.5], ["Ta", "2r", 0, 0.5, 0.2461], ["W", "1f", 0.5, 0.5, 0], ["W", "2s", 0.5, 0, 0.2555], ["Pd", "1h", 0.5, 0.5, 0.5]], "relaxed_in": "r²SCAN", "before_relaxation": {"source": "a calculated one from the Alexandria database", "space_group": "Pmmm", "cell": {"a": 3.254, "b": 4.596, "c": 9.098}, "sites": [["Ta", "1a", 0, 0, 0], ["Ta", "1c", 0, 0, 0.5], ["Ta", "2r", 0, 0.5, 0.2458], ["W", "1f", 0.5, 0.5, 0], ["W", "2s", 0.5, 0, 0.2551], ["Pd", "1h", 0.5, 0.5, 0.5]]}}, "notes_on_the_results": {"notes": ["No lower state came from starting with parallel or opposed spins."]}, "run_times": {"relaxation_and_ground_state": ["The learned potential PET-MAD, first guess at the structure, which DFT may not use (8 atoms): 13 s on 4 vCPUs (AMD EPYC).", "r²SCAN single point, 9 runs (8 atoms): from 6 s (224 k-points, light settings) to 24 s (240 k-points, spin-polarised, light settings) on 4 vCPUs, summing to 2.2 min.", "r²SCAN single point, 5 runs (16 atoms, spin-polarised, light settings): from 10 s (144 k-points) to 12 s (135 k-points) on 16 vCPUs (AMD EPYC), summing to 54 s.", "r²SCAN relaxation, 2 runs (8 atoms): 10 s (288 k-points, 6 steps) and 12 s (640 k-points, 4 steps) on 16 vCPUs (AMD EPYC).", "r²SCAN single point with band energies (8 atoms, 324 k-points, bands at 269 k-points): 8 s on 16 vCPUs (AMD EPYC).", "r²SCAN single point with density of states (8 atoms, 180 k-points, 1,440-point k-mesh for the density of states): 8 s on 16 vCPUs (AMD EPYC).", "r²SCAN+SOC single point with density of states (8 atoms, 180 k-points, 1,440-point k-mesh for the density of states): 27 s on 16 vCPUs (AMD EPYC).", "Together these used 41 vCPU-minutes."]}}